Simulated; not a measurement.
{"what": "The passage of one Ga atom through monolayer h-BN with a four-atom hole (one N and its three neighbours) whose 6 rim atoms each carry one H.", "series": ["Metals through monolayer h-BN with a four-atom hole (one N and its three neighbours) whose 6 rim atoms each carry one H (the metal changes)", "Ga through openings in monolayer h-BN (the opening changes)"], "method": "Plane-wave PAW DFT in our DFT code, with a smooth cutoff about 510 eV, Gaussian smearing of 0.01 eV, a dipole correction and a search for lower electronic states at each minimum and top. Structures, and every value that names no other method, are from r²SCAN+rVV10 on Γ alone, at its own lattice constant. The values of HSE06+rVV10, rev-vdW-DF2, RPBE are single points at those structures, and not their own minima or saddles. HSE06's rVV10 has our DFT code's own fitted damping. RPBE has no dispersion. The periodic cell is neutral, with one guest, and the sheet free-standing, with no substrate, metal film or field. Energies are static, with no zero-point or thermal terms, and with collinear spin and no spin–orbit coupling.", "search": "The learned potential PET-MAD-S 1.6 proposed the structures: it dropped the atom on up to ten spots of each face (or of one, where they're alike) and put it at 16 random places in the sheet, all within 3.1 Å of the defect's middle, and relaxed 3 ways through, of which 1 had its minima relaxed in DFT. The minima and tops given here were then relaxed in r²SCAN+rVV10, with every atom free and the cell fixed, the tops by a climbing elastic band. The atom was also dropped into the widest channel in r²SCAN+rVV10 itself. The path is the lowest over all those hops, which may be joined through copies by symmetry. Hops that looked far lower than the highest weren't climbed. No path was tried on which the atom stays behind in place of one of the sheet's, so a lower route may exist.", "lab_check": "The barriers are unchecked, as we found no measured one for a metal's passage through a known opening. Against related measurements, mostly on supported sheets or bulk crystals, r²SCAN+rVV10 missed two of our marks. Taking a top under the free atom's energy plus 0.3 eV as passable, it gave 4 of 5 reported outcomes (3 of them inferred with DFT's help), but not the only one that was blocked, Au at bilayer silica. For K on graphene it gave a binding 46% (0.46 eV) stronger, and a height just over 7% lower, than those on graphite, against marks of 25% and 7%. It met our marks on 6 bond lengths in graphene's holes (1.2% off on average; 4 are EXAFS fits of N-doped carbon powders) and on adatoms' sites and magnetism (5 of 6 right, but not Co's site).", "known_errors": "The search can miss a lower path or minimum. A second one, with other random starts and twice the effort, moved 5 of 58 random cases' barriers by over 0.1 eV: one down by 0.4 eV (53%), and four up by 8 to 14%. Another learned potential led DFT to a barrier over 0.1 eV lower in 2 of 27 (by 4 to 5%), and to such a deeper minimum in 1 of 28 (by 7% of its binding). Cells about twice as large moved 10 barriers by 0.05 eV on average (1.5% of their mean, but 45% of the smallest), and their binding energies by up to 7%, though the cases that depend most on the k-mesh weren't among them. In 4 cases VASP, on the same structures, differed by up to 0.02 eV in the barrier (at most 8%) and up to 0.13 eV in the binding energy (29% of that one).", "definitions": "A minimum counts if the guest has pulled none of the sheet's atoms from its place and lies within 3.9 Å of the defect's axis, or else only where no other was found. A landing is the lowest such one that an atom dropped from that side relaxed into, which can lie within the sheet, or at which the proposed paths stopped at over 0.5 Å from the middle on that side, if the way from there has the same top. A barrier is the path's top over that landing, so it leaves out the energy to get away again afterwards. The binding energy is the free atom's and the empty sheet's, less that of the deepest minimum that counts, which needn't lie on the path. A height is over the sheet's middle plane, as that lies about the atom. The solid metal is α-Ga.", "empty_sheet": {"cell": "B33N35H6", "unstrained_lattice_constant_A": 2.499, "faces_are_alike": true, "widest_straight_channel_radius_to_the_nuclei_A": 1.78, "buckling_A": 1.79, "cell_moment_muB": {"r²SCAN+rVV10": 0.0, "HSE06+rVV10": 0.0, "rev-vdW-DF2": 0.0, "RPBE": 0.0}, "highest_filled_and_lowest_empty_level_from_the_upper_vacuum_eV": {"r²SCAN+rVV10": [-5.99, -0.99], "HSE06+rVV10": [-6.55, -1.15]}, "about": "This is the lowest form that was found from starts near the plain cut. One whose atoms have hopped to other sites could be lower.", "largest_move_as_the_opening_relaxed_A": 1.51}, "free_atom_moment_muB": {"r²SCAN+rVV10": 1.0, "HSE06+rVV10": 1.0, "rev-vdW-DF2": 1.0, "RPBE": 1.0}, "energies": {"barrier_from_above_eV": {"r²SCAN+rVV10": 1.01, "HSE06+rVV10": 1.09, "rev-vdW-DF2": 1.07, "RPBE": 1.25}, "binding_energy_eV": {"r²SCAN+rVV10": 0.5, "HSE06+rVV10": 0.47, "rev-vdW-DF2": 0.46, "RPBE": 0.07}, "top_over_the_free_atom_eV": {"r²SCAN+rVV10": 0.52, "HSE06+rVV10": 0.62, "rev-vdW-DF2": 0.62, "RPBE": 1.17}, "deepest_minimum_over_the_solid_metal_eV": {"r²SCAN+rVV10": 2.54}, "top_over_the_solid_metal_eV": {"r²SCAN+rVV10": 3.55}, "deepest_minimum_over_an_adatom_on_the_perfect_sheet_eV": {"r²SCAN+rVV10": -0.17, "HSE06+rVV10": -0.16, "rev-vdW-DF2": -0.15, "RPBE": -0.15}, "top_over_an_adatom_on_the_perfect_sheet_eV": {"r²SCAN+rVV10": 0.84, "HSE06+rVV10": 0.93, "rev-vdW-DF2": 0.93, "RPBE": 1.1}}, "agreement": {"barrier_from_above": "The 4 functionals span 0.24 eV (24% of r²SCAN+rVV10's value), and agree on the sign.", "binding_energy": "The 4 functionals span 0.43 eV (86% of r²SCAN+rVV10's value), and agree on the sign.", "top_over_the_free_atom": "The 4 functionals span 0.65 eV (125% of r²SCAN+rVV10's value), and agree on the sign."}, "rates": {"about": "log₁₀ of the passages a second of an atom at the upper landing, by Arrhenius's law with an assumed, and not calculated, attempt frequency of 10¹³ per second. It leaves out getting away on the far side, and the atom's leaving by easier ways.", "at_100_C": {"r²SCAN+rVV10": -0.6, "HSE06+rVV10": -1.7, "rev-vdW-DF2": -1.5, "RPBE": -3.9, "spread_in_decades": 3.2}, "at_400_C": {"r²SCAN+rVV10": 5.4, "HSE06+rVV10": 4.8, "rev-vdW-DF2": 5.0, "RPBE": 3.6, "spread_in_decades": 1.8}}, "landing_from_above": {"height_A": 2.57, "nearest_neighbours_A": {"H": [2.72, 2.74], "B": [2.81], "N": [2.83, 2.83]}, "guest_hirshfeld_moment_muB": 0.74, "guest_bader_charge_e": 0.05, "largest_move_of_a_sheet_atom_A": 0.15, "cell_moment_muB": {"r²SCAN+rVV10": 1.0, "HSE06+rVV10": 1.0, "rev-vdW-DF2": 1.0, "RPBE": 1.0}, "highest_filled_and_lowest_empty_level_from_the_upper_vacuum_eV": {"r²SCAN+rVV10": [-3.36, -2.23], "HSE06+rVV10": [-3.54, -2.01]}}, "top_of_the_path": {"height_A": -0.0, "nearest_neighbours_A": {"H": [2.23, 2.23, 2.24, 2.24], "N": [2.41, 2.41]}, "guest_hirshfeld_moment_muB": 0.62, "guest_bader_charge_e": 0.07, "largest_move_of_a_sheet_atom_A": 0.75, "cell_moment_muB": {"r²SCAN+rVV10": 1.0, "HSE06+rVV10": 1.0, "rev-vdW-DF2": 1.0, "RPBE": 1.0}, "highest_filled_and_lowest_empty_level_from_the_upper_vacuum_eV": {"r²SCAN+rVV10": [-3.11, -1.63], "HSE06+rVV10": [-3.33, -1.56]}, "energy_of_bending_the_sheet_alone_eV": 0.63}, "path": {"about": "From above to below, in r²SCAN+rVV10. Energies count from the landing from above, and the images' include the smearing's entropy.", "steps": [{"minimum_eV": 0.0, "height_A": 2.57, "nearest_neighbours_A": {"H": [2.72, 2.74], "B": [2.81], "N": [2.83, 2.83]}}, {"hop": "climbed", "top_eV": 0.14, "images_height_A": [2.57, 2.54, 2.07, 2.49, 2.4], "images_eV": [0.0, 0.04, 0.14, 0.03, 0.01], "images_cell_moment_muB": [1.0, 1.0, 1.0, 1.0, 1.0]}, {"minimum_eV": 0.01, "height_A": 2.4, "nearest_neighbours_A": {"H": [2.6, 2.66], "B": [2.79], "N": [2.9, 2.91]}}, {"hop": "climbed", "top_eV": 0.14, "images_height_A": [2.4, 2.46, 2.51, 2.3, 2.07, 2.12, 2.44, 2.45, 2.4], "images_eV": [0.01, 0.02, 0.03, 0.06, 0.14, 0.11, 0.04, 0.02, 0.01], "images_cell_moment_muB": [1.0, 1.0, 1.0, 1.0, 1.0, 1.0, 1.0, 1.0, 1.0]}, {"minimum_eV": 0.01, "height_A": 2.4, "nearest_neighbours_A": {"H": [2.62, 2.65], "B": [2.8], "N": [2.89]}}, {"hop": "climbed", "top_eV": 1.01, "images_height_A": [2.4, 2.31, 1.82, 1.08, -0.0, -0.97, -1.82, -2.32, -2.4], "images_eV": [0.01, 0.06, 0.45, 0.77, 1.01, 0.81, 0.45, 0.05, 0.01], "images_cell_moment_muB": [1.0, 1.0, 1.0, 1.0, 1.0, 1.0, 1.0, 1.0, 1.0]}, {"minimum_eV": 0.01, "height_A": -2.4, "nearest_neighbours_A": {"H": [2.62, 2.65], "B": [2.8], "N": [2.89]}}, {"hop": "climbed", "top_eV": 0.14, "images_height_A": [-2.4, -2.49, -2.45, -2.25, -2.07, -2.28, -2.46, -2.48, -2.4], "images_eV": [0.01, 0.03, 0.03, 0.07, 0.14, 0.06, 0.03, 0.03, 0.01], "images_cell_moment_muB": [1.0, 1.0, 1.0, 1.0, 1.0, 1.0, 1.0, 1.0, 1.0]}, {"minimum_eV": 0.01, "height_A": -2.4, "nearest_neighbours_A": {"H": [2.6, 2.66], "B": [2.79], "N": [2.9, 2.91]}}, {"hop": "a copy of another by symmetry", "top_eV": 0.14, "images_height_A": [-2.4, -2.49, -2.07, -2.54, -2.57], "images_eV": [0.01, 0.03, 0.14, 0.04, 0.0], "images_cell_moment_muB": [1.0, 1.0, 1.0, 1.0, 1.0]}, {"minimum_eV": 0.0, "height_A": -2.57, "nearest_neighbours_A": {"H": [2.72, 2.74], "B": [2.81], "N": [2.83, 2.83]}}], "crosses_this_far_from_the_axis_A": 0.6}, "structures": {"about": "Cartesian positions in Å, from r²SCAN+rVV10, of the guest and of 24 of the sheet's atoms about its way.", "cell": [[14.996, 0.0, 0.0], [-7.498, 12.987, 0.0], [0.0, 0.0, 14.0]], "empty": ["B -2.49 2.89 -0.25", "N -1.26 2.27 -0.64", "B 1.25 -3.62 0.19", "N 1.32 -2.20 0.01", "N 2.57 -0.04 -0.01", "B 0.00 2.96 -0.64", "N 1.26 2.33 -0.90", "N 0.00 4.36 -0.31", "B 2.54 -1.47 0.00", "B 3.76 0.72 -0.18", "B 2.51 2.92 -0.52", "N -3.78 -2.18 0.30", "B -3.75 0.71 0.24", "N -2.59 -0.04 0.63", "N -3.72 2.15 -0.01", "B -1.27 -3.64 0.52", "B -2.57 -1.48 0.64", "N -1.39 -2.25 0.89", "H -0.58 -1.79 1.28", "H -1.76 0.47 0.88", "H -1.28 1.29 -0.89", "H 1.27 1.40 -1.28", "H 1.71 0.46 0.17", "H 0.46 -1.71 -0.17"], "landing_from_above": ["Ga 1.62 -0.79 2.57", "B -2.49 2.89 -0.23", "N -1.26 2.26 -0.61", "B 1.26 -3.63 0.24", "N 1.33 -2.19 0.13", "N 2.57 -0.04 0.01", "B -0.01 2.96 -0.63", "N 1.26 2.32 -0.89", "N 0.00 4.36 -0.31", "B 2.55 -1.47 0.01", "B 3.77 0.73 -0.18", "B 2.51 2.92 -0.51", "N -3.78 -2.18 0.28", "B -3.75 0.71 0.25", "N -2.60 -0.05 0.66", "N -3.72 2.15 0.02", "B -1.28 -3.63 0.54", "B -2.58 -1.48 0.64", "N -1.40 -2.25 0.91", "H -0.64 -1.76 1.36", "H -1.77 0.44 0.96", "H -1.28 1.28 -0.81", "H 1.26 1.40 -1.28", "H 1.70 0.45 0.15", "H 0.46 -1.70 -0.02"], "top_of_the_path": ["Ga -0.49 0.28 0.00", "B -2.50 2.91 -0.31", "N -1.31 2.35 -0.92", "B 1.27 -3.63 0.31", "N 1.34 -2.22 0.11", "N 2.59 -0.05 -0.12", "B 0.00 3.02 -0.84", "N 1.26 2.38 -1.12", "N 0.01 4.37 -0.36", "B 2.55 -1.48 0.00", "B 3.78 0.71 -0.31", "B 2.52 2.93 -0.66", "N -3.78 -2.19 0.36", "B -3.77 0.71 0.31", "N -2.69 -0.05 0.92", "N -3.70 2.14 0.00", "B -1.28 -3.65 0.66", "B -2.61 -1.51 0.84", "N -1.43 -2.28 1.12", "H -0.62 -1.82 1.51", "H -2.07 0.45 1.56", "H -1.43 1.57 -1.56", "H 1.27 1.45 -1.52", "H 1.75 0.45 0.12", "H 0.49 -1.74 -0.13"]}, "run_times": ["relaxation with r²SCAN+rVV10 in our DFT code (2 atoms): 4 s on 8 vCPUs (AMD EPYC).", "starting structures, relaxed by the learned potential PET-MAD-S 1.6 (74 atoms): 88 s on 4 vCPUs (AMD EPYC).", "r²SCAN+rVV10 relaxations in our DFT code, with searches for lower electronic states, 18 runs (74 to 75 atoms): 32 to 381 s each on 16 vCPUs (AMD EPYC, Intel Xeon).", "a search for resting places and paths, by the learned potential PET-MAD-S 1.6 (75 atoms): 921 s on 8 vCPUs (AMD EPYC).", "r²SCAN+rVV10 climbing elastic band in our DFT code, with a search for lower electronic states at its top, 4 runs (75 atoms): 424 to 1,376 s each on 16 vCPUs (AMD EPYC, Intel Xeon).", "single points in our DFT code, with searches for lower electronic states, by r²SCAN+rVV10, rev-vdW-DF2, RPBE, 4 runs (1 to 75 atoms): 43 to 297 s each on 16 vCPUs (AMD EPYC, Intel Xeon).", "HSE06+rVV10 single point in our DFT code, started from r²SCAN+rVV10's, with searches for lower electronic states, 2 runs (75 atoms): 18 s each on one H100.", "single points in our DFT code, with searches for lower electronic states, by r²SCAN+rVV10 (74 atoms): 30 s on 16 vCPUs (Intel Xeon).", "HSE06+rVV10 single point in our DFT code, started from r²SCAN+rVV10's, with searches for lower electronic states, 2 runs (1 to 74 atoms): 24 to 30 s each on one H200.", "r²SCAN+rVV10 relaxation of the solid metal in our DFT code (4 atoms): 29 s on 8 vCPUs (Intel Xeon)."]}